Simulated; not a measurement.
{"formula": "Hf2ZrPt4Sb4", "space_group": "I-42m", "property": "Mössbauer parameters", "of": {"nucleus": "121Sb"}, "method": {"name": "r²SCAN", "program": "dft", "known_error": "In our tests its isomer shifts missed 16 measured ones by 0.5 mm/s on average, and its quadrupole couplings missed 83 measured ones of various elements, three of them Sb's, by 10% in the median."}, "notes": ["The parameters are for atoms at rest. Velocities are for the γ ray of 37.13 keV. The coupling is eQVzz, for the ground level's tabulated quadrupole moment Q of −543 mb (Stone, IAEA, INDC(NDS)-0833, 2021). A site's number counts its element's sites in the structure's order.", "The isomer shift is against InSb, from the density at the nucleus by a straight line that is fitted to the measured shifts of 16 sites. In our tests that line put InSb itself at +0.47 mm/s, and not at zero. How well it ranks similar crystals hasn't been tested.", "Spin–orbit coupling is left out, which can move the gradients at and beside Hf, Pt and Sb. In our tests it moved some heavy elements' by next to nothing, and Bi's in Bi₂Se₃ by over half.", "The remaining notes are on the crystal's structure and ground state.", "The gap in r²SCAN is typically 20 to 30% too narrow, by our tests.", "With spin–orbit coupling a gap in r²SCAN is usually too narrow, so it needn't be nearer the real one than the gap without."], "values": {"sites": {"Sb1": {"isomer_shift_mm_per_s": 1.67, "quadrupole_coupling_mm_per_s": -1.71, "Vzz_1e21_V_per_m2": 3.9, "asymmetry": 0.35, "Vzz_axis": "at right angles to c"}, "Sb2": {"isomer_shift_mm_per_s": 1.88, "quadrupole_coupling_mm_per_s": 4.39, "Vzz_1e21_V_per_m2": -10.0, "asymmetry": 0.52, "Vzz_axis": "at right angles to c"}}, "mean_isomer_shift_mm_per_s": 1.78}, "structure": {"cell": {"a": 6.371, "c": 12.482}, "sites": [["Hf", "4d", 0, 0.5, 0.25], ["Zr", "2a", 0, 0, 0], ["Pt", "8i", 0.2358, 0.2358, 0.1321], ["Sb", "4c", 0, 0.5, 0], ["Sb", "4e", 0, 0, 0.2662]], "relaxed_in": "r²SCAN", "starting_structure": "a calculated one from the Open Quantum Materials Database"}, "ground_state": {"method": "r²SCAN", "program": "dft", "energy_above_hull_meV_per_atom": 0, "magnetic_order": "none"}, "notes_on_the_results": {"notes": ["By Löwdin's projections, Sb1's valence shell holds 1.61 s and 3.73 p electrons, of which the p orbital along the axis of Vzz holds 1.23 electrons, and the two across it 1.25 each on average; Sb2's valence shell holds 1.57 s and 3.58 p electrons, of which the p orbital along the axis of Vzz holds 1.26 electrons, and the two across it 1.16 each on average. These counts move charge from anions to cations, so they compare only between sites with like neighbours, and to about 0.03 electron. In our tests an imbalance of under 0.2 electron followed the gradient poorly. In a few test crystals an s electron was worth about −19 mm/s of shift, and a p electron +1."]}, "run_times": {"this_property": ["r²SCAN single point with electric field gradients (11 atoms, 147 k-points): 23 s on 4 vCPUs (AMD EPYC).", "r²SCAN single point (11 atoms, 147 k-points): 30 s on 4 vCPUs (AMD EPYC).", "Together these used 3.5 vCPU-minutes."]}}